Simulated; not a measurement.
{"formula": "LaCu11Ga", "space_group": "C2/m", "property": "relaxed structure and formation energy", "method": {"name": "r²SCAN", "program": "dft", "known_error": "On alloys and other crystals with few anions or none in our tests, it missed measured formation enthalpies by 0.05 eV per atom and volumes by 1.5% on average. Its competing phases and elements may have used any of our builds. Put on one zero, their energies agreed within 0.13 meV per atom in nine of ten, but about one magnetic run in fifty ended in another state."}, "notes": ["A learned potential took the relaxation's first steps, and DFT finished it. No distortion of lower symmetry was looked for, except any that an order of spins or orbitals brings, so the crystal may be unstable against one.", "The hull is built from a list of measured and predicted phases of these elements, in the same method. Most of those were relaxed by a learned potential and then loosely by DFT, which in a few left the potential's cell as it was.", "In our tests the cohesive energies of 22 transition metals missed by 0.4 eV per atom on average, and a compound carries its elements' errors in proportion.", "The states at the Fermi level are averaged over about 0.1 eV.", "A label such as Cu1 counts that element's sites, in the structure's order.", "The formation energy is relative to double hcp La, fcc Cu and α-Ga.", "Our list of phases has no other structure of this formula, so none was compared."], "structure": {"cell": {"a": 4.821, "b": 11.917, "c": 6.573, "beta": 110.44}, "sites": [["La", "2a", 0, 0, 0], ["Cu", "2c", 0, 0, 0.5], ["Cu", "4e", 0.25, 0.25, 0], ["Cu", "8j", 0.1121, 0.3827, 0.2318], ["Cu", "8j", 0.1631, 0.1809, 0.3545], ["Ga", "2d", 0, 0.5, 0.5]], "relaxed_in": "r²SCAN", "before_relaxation": {"source": "a calculated one from the Alexandria database", "space_group": "C2/m", "cell": {"a": 4.889, "b": 12.017, "c": 6.646, "beta": 110.49}, "sites": [["La", "2a", 0, 0, 0], ["Cu", "2c", 0, 0, 0.5], ["Cu", "4e", 0.25, 0.25, 0], ["Cu", "8j", 0.1099, 0.3846, 0.2284], ["Cu", "8j", 0.1613, 0.1806, 0.3534], ["Ga", "2d", 0, 0.5, 0.5]]}}, "values": {"formation_energy_eV_per_atom": -0.095, "energy_above_hull_meV_per_atom": 41, "cohesive_energy_eV_per_atom": 3.91, "band_gap_eV": 0.0, "states_at_fermi_level_per_eV_per_atom": 0.33, "unenhanced_sommerfeld_coefficient_mJ_per_K2_per_mol_of_atoms": 0.77, "density_g_per_cm3": 8.52, "volume_Å3_per_atom": 13.61, "magnetic_order": "none", "dimensions_of_bonding": 3, "is_polar": false, "nearest_neighbours_Å": {"Cu–Cu": 2.41, "Cu–Ga": 2.41, "La–Cu": 3.07}, "neighbours": {"La": "18 Cu at 3.07 to 3.29 Å and 2 Ga at 3.33 Å", "Cu1": "2 Ga at 2.41 Å, 8 Cu (4 at 2.50 and 4 at 2.59 Å) and 2 La at 3.29 Å [icosahedron]", "Cu2": "10 Cu at 2.41 to 2.64 Å and 2 La at 3.21 Å [icosahedron]", "Cu3": "9 Cu at 2.44 to 2.86 Å, 1 Ga at 2.45 Å and 2 La at 3.12 and 3.14 Å [distorted icosahedron]", "Cu4": "11 Cu at 2.44 to 2.92 Å, 1 Ga at 2.67 Å and 1 La at 3.07 Å", "Ga": "10 Cu (2 at 2.41, 4 at 2.45 and 4 at 2.67 Å) and 2 La at 3.33 Å [icosahedron]"}, "lowest_mixture_of_other_formulas": [{"formula": "LaCu13", "space_group": "Fm-3c", "share_of_atoms": 0.538, "formation_energy_eV_per_atom": -0.077, "structure_is_from": "the Materials Project"}, {"formula": "Cu", "share_of_atoms": 0.346}, {"formula": "LaGa2", "space_group": "P6/mmm", "share_of_atoms": 0.115, "formation_energy_eV_per_atom": -0.819, "structure_is_from": "the Materials Project"}], "energy_above_that_mixture_meV_per_atom": 41}, "notes_on_the_results": {"notes": ["The relaxed crystal is itself among the listed phases, one from Alexandria.", "No lower state came from starting with parallel spins."]}, "run_times": {"relaxation_and_ground_state": ["The learned potential PET-MAD, first guess at the structure, which DFT may not use (13 atoms): 14 s on 4 vCPUs (AMD EPYC).", "r²SCAN single point, 2 runs (13 atoms): 13 s (48 k-points, spin-polarised) and 25 s (192 k-points, light settings) on 4 vCPUs.", "r²SCAN single point, 3 runs (13 atoms): from 12 s (192 k-points, spin-polarised, light settings) to 32 s (600 k-points) on 16 vCPUs, summing to 59 s.", "r²SCAN relaxation, 2 runs (13 atoms): 10 s (240 k-points, 5 steps) and 56 s (600 k-points, 4 steps) on 16 vCPUs.", "r²SCAN single point with band energies (13 atoms, 324 k-points, bands at 368 k-points): 29 s on 16 vCPUs (AMD EPYC).", "Together these used 45 vCPU-minutes."]}}